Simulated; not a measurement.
{"formula": "Y3Ag3Ga8", "space_group": "Immm", "property": "surface energy and work function", "of": {"face": "(0 1 1)", "terminations": ["half a plane of Ga, with Ga at 0.84 Å and Y at 1.06 Å beneath it as cut", "half a plane of Ga, with Ga at 1.17 Å and YAg at 1.26 Å beneath it as cut"]}, "method": {"name": "r²SCAN on a slab", "program": "dft", "known_error": "In our r²SCAN tests, work functions were 0.2 eV too low on average and up to 0.7 (37 faces of 16 crystals), and five elements' mean surface energies within 21% of measurement; compounds' are untested."}, "notes": ["The surface stress is rough: in our test on one face of a metal, it went from 0.8 to 1.9 N/m with the mesh and the thickness.", "The cut leaves half of one plane on each side, and a face that ends in a whole plane can have very different values.", "The cut breaks 23.3 Y–Ga (3.07 to 3.36 Å), 7.3 Ag–Ga (2.63 to 2.83 Å), 7.3 Ga–Ga (2.49 to 2.69 Å) and 5.8 Y–Ag (3.58 Å) bonds per nm², for the two new faces together.", "The slab's two sides differ, so its energy and stress are their means, and any pair of numbers is in the order of the terminations.", "The slab is bare and stoichiometric. A learned potential (PET-OMat) chose its cut and starting positions, from which r²SCAN relaxed it, with its middle held. A reconstruction may have been missed, and no other thickness was tried."], "values": {"mean_surface_energy_J_per_m2": 1.12, "work_function_eV": [4.19, 4.11], "mean_tensile_surface_stress_averaged_over_directions_N_per_m": 1.7, "outer_atoms_move_out_from_slab_middle_A": [{"Ga": -0.36}, {"Ga": -0.29}]}, "structure": {"cell": {"a": 4.278, "b": 9.511, "c": 12.927}, "sites": [["Y", "2a", 0, 0, 0], ["Y", "4i", 0, 0, 0.3011], ["Ag", "2d", 0.5, 0, 0.5], ["Ag", "4h", 0, 0.1977, 0.5], ["Ga", "8l", 0, 0.2808, 0.143], ["Ga", "8l", 0, 0.3692, 0.3407]], "relaxed_in": "r²SCAN", "starting_structure": "a calculated one from the Materials Project", "slab": {"atoms": 56, "thickness_A": 15.3, "surface_cell": {"a": 8.3, "b": 8.56, "gamma": 104.9}}}, "ground_state": {"method": "r²SCAN", "program": "dft", "energy_above_hull_meV_per_atom": 1, "magnetic_order": "none"}, "notes_on_the_results": {"notes": ["Another cut of this face gives 1.08 J/m², as the mean of its two sides."]}, "run_times": {"this_property": ["The learned potential PET-OMat, first guess at the structure, which DFT may not use (14 atoms): 10 s on 4 vCPUs (AMD EPYC).", "The learned potential PET-OMat, screening and relaxations of candidate slabs, 3 runs (at most 112 atoms): from 32 s (1 face) to 4.2 min (13 faces) on 16 vCPUs, summing to 5.9 min.", "r²SCAN relaxation in a fixed cell, 2 runs (70 atoms, cell with vacuum): 6 s (12 k-points, 6 steps) and 7 s (15 k-points, 5 steps) on one H100 GPU.", "r²SCAN relaxation in a fixed cell, 2 runs (cell with vacuum, 6 steps): 56 s (28 atoms, 45 k-points) and 3.2 min (56 atoms, 25 k-points) on 16 vCPUs (AMD EPYC).", "r²SCAN single point, 5 runs: from 91 s (28 atoms, 91 k-points, cell with vacuum) to 3.3 min (56 atoms, 49 k-points, cell with vacuum) on 16 vCPUs (AMD EPYC), summing to 10 min.", "r²SCAN single point, 3 runs: from 2.6 min (14 atoms, 910 k-points) to 4.5 min (70 atoms, 30 k-points, cell with vacuum) on 4 vCPUs (Intel Xeon), summing to 11 min.", "Together these used 6.1 vCPU-hours and 12 s of an H100.", "These runs were for 4 cuts of its faces together."]}}